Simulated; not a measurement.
{"formula": "Mn3CrSe6", "space_group": "R3", "property": "magnetic moments under pressure", "method": {"name": "r²SCAN, from cells of slightly less and more volume with the shape and atoms relaxed, at 0 K", "program": "dft", "known_error": "In our tests of r²SCAN on three strongly magnetic metals, the net moment's fall with pressure was within 12% of the measured one in two of them, but three times too small in YFe₂, and in 29 crystals whose d ln m/d ln V was 1 or more, another meta-GGA found no magnetic order in half, and typically differed by a factor of two in the rest."}, "notes": ["r²SCAN can give V, Cr or Mn moments that are too large, or that the real metal lacks, and may then make it far too soft. In one test, on ten metals in which a third or more of the atoms were of those elements and had at least 1 μB, three bulk moduli were 24 to 43% below the measured ones, and the rest within 18%.", "The remaining notes are on the crystal's structure and ground state.", "Without a U, r²SCAN can turn an insulating sulfide or selenide with moments into a metal, as r²SCAN did GaV₄S₈ in our tests, though most such metals had no gap in HSE06 either.", "r²SCAN can give a metal moments that are too large, or that the real one lacks, and can choose the wrong order."], "caution": "The crystal's structure or ground state is in some doubt; see the notes after the results.", "structure": {"cell": {"a": 6.466, "c": 17.298}, "sites": [["Mn", "3a", 0, 0, 0], ["Mn", "3a", 0, 0, 0.1902], ["Mn", "3a", 0, 0, 0.4973], ["Cr", "3a", 0, 0, 0.6874], ["Se", "9b", 0.0046, 0.6944, 0.5941], ["Se", "9b", 0.0213, 0.3516, 0.7594]], "relaxed_in": "r²SCAN", "starting_structure": "a calculated one from the Alexandria database"}, "values": {"log_moment_slope_with_log_volume": 0.57, "hydrostatic_bulk_modulus_GPa": 72.6}, "ground_state": {"method": "r²SCAN", "program": "dft", "energy_above_hull_meV_per_atom": 46, "magnetic_order": "ferromagnetic"}, "notes_on_the_results": {"notes": ["With 2% less and more volume (steps of 0.02 in ln V), and the shape and atoms relaxed, in the same magnetic order, the pressure changes by +1.52 and −1.39 GPa, which is a bulk modulus of 72.6 GPa. Each 1% of volume changes a by 0.32% and c by 0.35%.", "The integral of the spin density's size, which is 1.73 μB per atom, changes by −1.13% when squeezed and by +1.13% when stretched, so d ln m/d ln V is 0.57. The net moment doesn't change.", "The remaining notes are on the crystal's structure and ground state.", "The Mn ions lie on a symmetry axis and, by a rough count from the net moment, may have their d level partly filled, and no run started from a Jahn–Teller distortion that alternates from ion to ion. So r²SCAN could have missed a gap that needs such a distortion, or an order of the orbitals or charges."]}, "run_times": {"this_property": ["r²SCAN relaxation in a fixed cell, 5 runs (10 atoms, 432 k-points, spin-polarised): from 31 s (1 step) to 2.2 min (4 steps) on 16 vCPUs (Intel Xeon), summing to 6.7 min."]}}